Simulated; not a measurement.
{"series": "The asymmetric 48.9° boundary (1 -4 0)/(-10 -2 7) (Σ51) in cubic conductors", "what_changes": "the conductor", "about": "These values are gathered from the members' own records, and the series may have further members that aren't given here. A pair of members is compared in the methods that have both. The methods disagree on it if two put it in opposite orders, each by more than any stated margin, and it's otherwise too close to tell if one is within that margin. Signs are counted likewise. A percentage is null where the mean size is within the margin. Agreement between methods doesn't show that they're right.", "quantities": [{"quantity": "the specific resistance at 300 K, in fΩ m²", "methods_and_checks": [{"for": ["Cu (fcc)", "Al (fcc)", "Ir (fcc)", "Mo (bcc)", "Nb (bcc)", "Rh (fcc)", "Ta (bcc)", "W (bcc)"], "about": "Plane-wave DFT, of one flat boundary in a small repeat, which r²SCAN relaxed from learned potentials' proposals. A resistance is from the Landauer transmission, and leaves out the perfect crystals' ballistic one. This method missed its lab check. As a share of what measured polycrystals show for each boundary crossed, which is itself uncertain by up to twofold, the median resistance of three to five clean general boundaries was about 110% in Al, 30% in Cu and 30% in Ni. Against less certain measurements it was about 110% in Ag, 50% in Au and 90% in Mo. In Zn the search gave too few boundaries to compare. Earlier studies by this method missed too, as real boundaries in bulk metals resisted more than the calculated ones. These energies haven't been compared with measurements."}, {"for": ["Al3Li (L12)", "Al3Lu (L12)", "Al3Sc (L12)", "AuAl2 (fluorite)", "CoSi2 (fluorite)", "IrAl (CsCl type)", "NiAl (CsCl type)", "OsAl (CsCl type)", "PtAl2 (fluorite)", "RhAl (CsCl type)", "RuAl (CsCl type)", "ScAl (CsCl type)", "Zr3Al (L12)"], "about": "Plane-wave DFT, of one flat boundary in a small repeat, which r²SCAN relaxed from learned potentials' proposals. A resistance is from the Landauer transmission, and leaves out the perfect crystals' ballistic one. We found no usable measurement of the resistance of a boundary or fault in such a compound. On elemental metals' clean boundaries this method missed its lab check, as in earlier studies, since real polycrystals resisted up to several times as much. These energies haven't been compared with measurements."}, {"for": ["CoAl (CsCl type)"], "about": "A resistance is from the Landauer transmission, and leaves out the perfect crystals' ballistic one. We found no usable measurement of the resistance of a boundary or fault in such a compound. On elemental metals' clean boundaries this method missed its lab check, as in earlier studies, since real polycrystals resisted up to several times as much. These energies haven't been compared with measurements."}, {"for": ["Ni (fcc)"], "about": "A resistance is from the Landauer transmission, and leaves out the perfect crystals' ballistic one. In a magnet each spin's resistance is found alone, and the two are combined in parallel. This method missed its lab check. As a share of what measured polycrystals show for each boundary crossed, which is itself uncertain by up to twofold, the median resistance of three to five clean general boundaries was about 110% in Al, 30% in Cu and 30% in Ni. Against less certain measurements it was about 110% in Ag, 50% in Au and 90% in Mo. In Zn the search gave too few boundaries to compare. Earlier studies by this method missed too, as real boundaries in bulk metals resisted more than the calculated ones. These energies haven't been compared with measurements."}], "members": [{"member": "Cu (fcc)", "r²SCAN": 0.196, "PBEsol": 0.195, "LAK": 0.204}, {"member": "Al (fcc)", "r²SCAN": 0.406, "PBEsol": 0.347, "LAK": 0.423}, {"member": "Al3Li (L12)", "note": "In r²SCAN another form, within 0.02 J/m² of this one, resists 6% less.", "r²SCAN": 0.905, "PBEsol": 0.852, "LAK": 0.946}, {"member": "Al3Lu (L12)", "note": "In r²SCAN another form, within 0.02 J/m² of this one, resists 6% less.", "r²SCAN": 1.95, "PBEsol": 1.88, "LAK": 1.97}, {"member": "Al3Sc (L12)", "r²SCAN": 2.01, "PBEsol": 1.99, "LAK": 2.04}, {"member": "AuAl2 (fluorite)", "r²SCAN": 1.23, "PBEsol": 1.17, "LAK": 1.24, "PBEsol+SOC": 1.4}, {"member": "CoAl (CsCl type)"}, {"member": "CoSi2 (fluorite)", "note": "In r²SCAN another form, within 0.05 J/m² of this one, resists 14% less.", "r²SCAN": 2.94, "PBEsol": 2.77, "LAK": 3.11}, {"member": "Ir (fcc)", "note": "In r²SCAN another form, within 0.03 J/m² of this one, resists 9% less.", "r²SCAN": 0.702, "PBEsol": 0.685, "LAK": 0.741, "PBEsol+SOC": 0.715}, {"member": "IrAl (CsCl type)", "note": "In r²SCAN, PBEsol, LAK and PBEsol+SOC: a crystal's potential in the slab strays from its bulk's by over 0.15 eV somewhere, so the slab may be too short.", "r²SCAN": 8.89, "PBEsol": 8.01, "LAK": 10.5, "PBEsol+SOC": 8.75}, {"member": "Mo (bcc)", "r²SCAN": 1.02, "PBEsol": 0.981, "LAK": 1.07}, {"member": "Nb (bcc)", "note": "Atoms in the middle between the two boundaries lie up to 0.2 Å from the crystal's sites, so the junction is strained where it meets the perfect crystals, and a longer cell may give other values. In r²SCAN another form, within 0.01 J/m² of this one, resists 8% less.", "r²SCAN": 0.74, "PBEsol": 0.712, "LAK": 0.771}, {"member": "Ni (fcc)"}, {"member": "NiAl (CsCl type)", "note": "In r²SCAN another form, within 0.02 J/m² of this one, resists 7% more.", "r²SCAN": 0.8, "PBEsol": 0.77, "LAK": 0.842}, {"member": "OsAl (CsCl type)", "note": "Fewer than two of the independent searches ended on a form that r²SCAN puts within 0.03 J/m² of this one, so a lower one may well exist.", "r²SCAN": 1.81, "PBEsol": 1.72, "LAK": 1.89, "PBEsol+SOC": 1.75}, {"member": "PtAl2 (fluorite)", "r²SCAN": 1.01, "PBEsol": 0.973, "LAK": 1.02, "PBEsol+SOC": 1.1}, {"member": "Rh (fcc)", "r²SCAN": 0.455, "PBEsol": 0.464, "LAK": 0.444}, {"member": "RhAl (CsCl type)", "r²SCAN": 4.24, "PBEsol": 4.05, "LAK": 4.57}, {"member": "RuAl (CsCl type)", "note": "Moments lower the cell by 0.02 eV in r²SCAN (with up to 0.5 μB). Not every method gains by them, so they may be a functional's error. The energy takes that state, unrelaxed, but the structure and the resistance are those of the higher state without spin.", "r²SCAN": 1.73, "PBEsol": 1.63, "LAK": 1.86}, {"member": "ScAl (CsCl type)", "note": "One or more candidates' relaxations gave no sound result. Atoms in the middle between the two boundaries lie up to 0.3 Å from the crystal's sites, so the junction is strained where it meets the perfect crystals, and a longer cell may give other values. The disturbed atoms spread over 15 Å, which leaves on average only 2 Å of undisturbed crystal between one boundary and the next, so thicker grains may give other values.", "r²SCAN": 4.16, "PBEsol": 4.07, "LAK": 4.31}, {"member": "Ta (bcc)", "note": "Fewer than two of the independent searches ended on a form that r²SCAN puts within 0.03 J/m² of this one, so a lower one may well exist. The disturbed atoms spread over 11 Å, which leaves on average only 4 Å of undisturbed crystal between one boundary and the next, so thicker grains may give other values. In r²SCAN another form, within 0.04 J/m² of this one, resists 21% less.", "r²SCAN": 1.13, "PBEsol": 1.05, "LAK": 1.26, "PBEsol+SOC": 1.06}, {"member": "W (bcc)", "r²SCAN": 1.66, "PBEsol": 1.53, "LAK": 2.0, "PBEsol+SOC": 1.78}, {"member": "Zr3Al (L12)", "note": "Atoms in the middle between the two boundaries lie up to 0.2 Å from the crystal's sites, so the junction is strained where it meets the perfect crystals, and a longer cell may give other values.", "r²SCAN": 3.05, "PBEsol": 2.99, "LAK": 3.12}]}, {"quantity": "the energy, in J/m²", "methods_and_checks": [{"for": ["Cu (fcc)", "Al (fcc)", "Ir (fcc)", "Mo (bcc)", "Nb (bcc)", "Rh (fcc)", "Ta (bcc)", "W (bcc)"], "about": "Plane-wave DFT, of one flat boundary in a small repeat, which r²SCAN relaxed from learned potentials' proposals. A resistance is from the Landauer transmission, and leaves out the perfect crystals' ballistic one. This method missed its lab check. As a share of what measured polycrystals show for each boundary crossed, which is itself uncertain by up to twofold, the median resistance of three to five clean general boundaries was about 110% in Al, 30% in Cu and 30% in Ni. Against less certain measurements it was about 110% in Ag, 50% in Au and 90% in Mo. In Zn the search gave too few boundaries to compare. Earlier studies by this method missed too, as real boundaries in bulk metals resisted more than the calculated ones. These energies haven't been compared with measurements."}, {"for": ["Al3Li (L12)", "Al3Lu (L12)", "Al3Sc (L12)", "AuAl2 (fluorite)", "CoSi2 (fluorite)", "IrAl (CsCl type)", "NiAl (CsCl type)", "OsAl (CsCl type)", "PtAl2 (fluorite)", "RhAl (CsCl type)", "RuAl (CsCl type)", "ScAl (CsCl type)", "Zr3Al (L12)"], "about": "Plane-wave DFT, of one flat boundary in a small repeat, which r²SCAN relaxed from learned potentials' proposals. A resistance is from the Landauer transmission, and leaves out the perfect crystals' ballistic one. We found no usable measurement of the resistance of a boundary or fault in such a compound. On elemental metals' clean boundaries this method missed its lab check, as in earlier studies, since real polycrystals resisted up to several times as much. These energies haven't been compared with measurements."}, {"for": ["CoAl (CsCl type)"], "about": "A resistance is from the Landauer transmission, and leaves out the perfect crystals' ballistic one. We found no usable measurement of the resistance of a boundary or fault in such a compound. On elemental metals' clean boundaries this method missed its lab check, as in earlier studies, since real polycrystals resisted up to several times as much. These energies haven't been compared with measurements."}, {"for": ["Ni (fcc)"], "about": "A resistance is from the Landauer transmission, and leaves out the perfect crystals' ballistic one. In a magnet each spin's resistance is found alone, and the two are combined in parallel. This method missed its lab check. As a share of what measured polycrystals show for each boundary crossed, which is itself uncertain by up to twofold, the median resistance of three to five clean general boundaries was about 110% in Al, 30% in Cu and 30% in Ni. Against less certain measurements it was about 110% in Ag, 50% in Au and 90% in Mo. In Zn the search gave too few boundaries to compare. Earlier studies by this method missed too, as real boundaries in bulk metals resisted more than the calculated ones. These energies haven't been compared with measurements."}], "members": [{"member": "Cu (fcc)", "r²SCAN": 0.99, "PBEsol": 1.03, "RPBE": 0.8}, {"member": "Al (fcc)", "r²SCAN": 0.68, "PBEsol": 0.57, "RPBE": 0.5}, {"member": "Al3Li (L12)", "note": "In r²SCAN another form, within 0.02 J/m² of this one, resists 6% less.", "r²SCAN": 0.59, "PBEsol": 0.6, "RPBE": 0.52}, {"member": "Al3Lu (L12)", "note": "In r²SCAN another form, within 0.02 J/m² of this one, resists 6% less.", "r²SCAN": 1.04, "PBEsol": 1.05, "RPBE": 0.82}, {"member": "Al3Sc (L12)", "r²SCAN": 1.14, "PBEsol": 1.12, "RPBE": 0.95}, {"member": "AuAl2 (fluorite)", "r²SCAN": 1.1, "PBEsol": 1.0, "RPBE": 0.87}, {"member": "CoAl (CsCl type)"}, {"member": "CoSi2 (fluorite)", "note": "In r²SCAN another form, within 0.05 J/m² of this one, resists 14% less.", "r²SCAN": 1.48, "PBEsol": 1.36, "RPBE": 1.2}, {"member": "Ir (fcc)", "note": "In r²SCAN another form, within 0.03 J/m² of this one, resists 9% less.", "r²SCAN": 1.89, "PBEsol": 2.08, "RPBE": 1.74}, {"member": "IrAl (CsCl type)", "note": "In r²SCAN, PBEsol, LAK and PBEsol+SOC: a crystal's potential in the slab strays from its bulk's by over 0.15 eV somewhere, so the slab may be too short.", "r²SCAN": 1.69, "PBEsol": 1.65, "RPBE": 1.42}, {"member": "Mo (bcc)", "r²SCAN": 2.24, "PBEsol": 2.18, "RPBE": 2.0}, {"member": "Nb (bcc)", "note": "Atoms in the middle between the two boundaries lie up to 0.2 Å from the crystal's sites, so the junction is strained where it meets the perfect crystals, and a longer cell may give other values. In r²SCAN another form, within 0.01 J/m² of this one, resists 8% less.", "r²SCAN": 1.22, "PBEsol": 1.31, "RPBE": 1.19}, {"member": "Ni (fcc)"}, {"member": "NiAl (CsCl type)", "note": "In r²SCAN another form, within 0.02 J/m² of this one, resists 7% more.", "r²SCAN": 1.28, "PBEsol": 1.18, "RPBE": 1.04}, {"member": "OsAl (CsCl type)", "note": "Fewer than two of the independent searches ended on a form that r²SCAN puts within 0.03 J/m² of this one, so a lower one may well exist.", "r²SCAN": 1.58, "PBEsol": 1.51, "RPBE": 1.36}, {"member": "PtAl2 (fluorite)", "r²SCAN": 0.98, "PBEsol": 0.87, "RPBE": 0.86}, {"member": "Rh (fcc)", "r²SCAN": 1.63, "PBEsol": 1.81, "RPBE": 1.47}, {"member": "RhAl (CsCl type)", "r²SCAN": 1.84, "PBEsol": 1.8, "RPBE": 1.55}, {"member": "RuAl (CsCl type)", "note": "Moments lower the cell by 0.02 eV in r²SCAN (with up to 0.5 μB). Not every method gains by them, so they may be a functional's error. The energy takes that state, unrelaxed, but the structure and the resistance are those of the higher state without spin.", "r²SCAN": 1.8, "PBEsol": 1.81, "RPBE": 1.6}, {"member": "ScAl (CsCl type)", "note": "One or more candidates' relaxations gave no sound result. Atoms in the middle between the two boundaries lie up to 0.3 Å from the crystal's sites, so the junction is strained where it meets the perfect crystals, and a longer cell may give other values. The disturbed atoms spread over 15 Å, which leaves on average only 2 Å of undisturbed crystal between one boundary and the next, so thicker grains may give other values.", "r²SCAN": 0.73, "PBEsol": 0.78, "RPBE": 0.62}, {"member": "Ta (bcc)", "note": "Fewer than two of the independent searches ended on a form that r²SCAN puts within 0.03 J/m² of this one, so a lower one may well exist. The disturbed atoms spread over 11 Å, which leaves on average only 4 Å of undisturbed crystal between one boundary and the next, so thicker grains may give other values. In r²SCAN another form, within 0.04 J/m² of this one, resists 21% less.", "r²SCAN": 1.44, "PBEsol": 1.5, "RPBE": 1.32}, {"member": "W (bcc)", "r²SCAN": 2.93, "PBEsol": 2.8, "RPBE": 2.6}, {"member": "Zr3Al (L12)", "note": "Atoms in the middle between the two boundaries lie up to 0.2 Å from the crystal's sites, so the junction is strained where it meets the perfect crystals, and a longer cell may give other values.", "r²SCAN": 1.03, "PBEsol": 1.08, "RPBE": 0.95}]}]}